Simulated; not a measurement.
{"series": "2 H, at the vacancy that O75 leaves in a stack of amorphous Al₂O₃ on amorphous InGa₃Zn₂O₈, and in stacks made from the same glass, by the channel's share of In among In and Ga", "what_changes": "the channel's share of In among In and Ga, and with it the glass's own bonds and built-in field, as it rearranged when its cations were replaced. So a change between members is partly an accident of this small cell, and needn't have the sign of the mean over a film", "about": "These values are gathered from the members' own records, and the series may have further members that aren't given here. A pair of members is compared in the methods that have both. The methods disagree on it if two put it in opposite orders, each by more than any stated margin, and it's otherwise too close to tell if one is within that margin. Signs are counted likewise. A percentage is null where the mean size is within the margin. Agreement between methods doesn't show that they're right.", "quantities": [{"quantity": "the binding energy against the free atoms or radicals, in eV, with the Fermi level at mid-gap in the material that each member names", "methods_and_checks": [{"for": ["25%: a vacancy of O, with amorphous InGa₃Zn₂O₈", "75%: a vacancy of O, with amorphous In₃GaZn₂O₈"], "about": "Plane-wave PAW DFT, with waves that fade out about a cutoff of 510 eV and end at 561, the one k-point (¼, ¼, ¼) and 0.01 eV of Gaussian smearing. The meta-GGA r²SCAN and the screened hybrid HSE06 each relaxed all the atoms, at a fixed lattice. The learned potential PET-MAD proposed the forms. Each defect is in its lowest held charge, and a group such as OH is whole unless a note says otherwise. A layer's band edges are calculated apart, in the same functional on a k-mesh, and lined up by the potential at its inner atoms. They are the bulk material's, and lack a thin layer's confinement, though a monolayer's are those of the lone sheet. A crystal's have r²SCAN's shift from spin–orbit coupling, which nothing else has, and a glass's lie in the tails of its bands. Against 10 measured activation energies of H₂'s reaction with dangling bonds and of the H's loss, with zero-point terms, HSE06 was 0.35 eV off on average (16% of their size). That missed our marks, but beat predicting no change between like cases. The others' mean misses were: HISS 0.36 eV (17%), r²SCAN 0.39 eV (18%). At the Si and Ge of a channel, its barriers counted from H₂ in the gas were on average 0.33 eV too low (21%), and its energies to free an H atom 0.48 eV too high (18%). Some of the measured barriers count from H₂ dissolved in the oxide, which could move that first error by 0.1 eV (6%) either way. Those are all in Si, SiGe, SiC or SiO₂, and no other material's, passivant's or step's energy was checked. r²SCAN's anharmonic X–H stretches were on average 2.6% from 12 measured ones, some of them on free surfaces. That failed our check, as it did no better between like cases than predicting no change. Against 10 measured levels of dangling bonds at Si and SiC under SiO₂, HSE06 was 0.58 eV off on average (28% of the gap). That failed our check, as it did no better between like cases than predicting no change. On Si its +1/0 levels were on average 0.31 eV too low (28%), and its 0/−1 levels 0.13 eV too high (12%). On SiC those of a C adatom over a second-layer C, which may not be the measured centre, were 2.01 eV too high (62%). Against 46 measured levels of main-group defects in bulk crystals, placed in the middle of such stacks' channels, HSE06 gave a value for 43, and was 0.13 eV off on average (7% of the gap). That missed our marks, but beat predicting no change between like cases. Against 24 measured levels of transition metals placed likewise, HSE06 was 0.18 eV off on average (13% of the gap). That passed our check. Against 9 measured levels in insulators, which are less surely assigned, HSE06 gave a value for 7, and was 0.54 eV off on average (8% of the insulator's calculated gap), mostly too low. That missed our marks, but beat predicting no change between like cases. Against 36 measured valence offsets at insulators, HSE06 was 0.73 eV off on average (36% of their size), mostly too low. That missed our marks, but beat predicting no change between like cases. HSE06's isotropic hyperfine couplings were a median of 22% from 9 measured ones. That missed our marks, but beat predicting no change between like cases."}, {"for": ["50%: a vacancy of O, with amorphous InGaZnO₄"], "about": "Plane-wave PAW DFT, with waves that fade out about a cutoff of 510 eV and end at 561, the one k-point (¼, ¼, ¼) and 0.01 eV of Gaussian smearing. The meta-GGA r²SCAN and the screened hybrid HSE06 each relaxed all the atoms, at a fixed lattice. The learned potential PET-MAD proposed the forms. Each defect is in its lowest held charge, and a group such as OH is whole unless a note says otherwise. A layer's band edges are calculated apart, in the same functional on a k-mesh, and lined up by the potential at its inner atoms. They are the bulk material's, and lack a thin layer's confinement, though a monolayer's are those of the lone sheet. A crystal's have r²SCAN's shift from spin–orbit coupling, which nothing else has, and a glass's lie in the tails of its bands. Against 10 measured activation energies of H₂'s reaction with dangling bonds and of the H's loss, with zero-point terms, HSE06 was 0.35 eV off on average (16% of their size). That missed our marks, but beat predicting no change between like cases. The others' mean misses were: HISS 0.36 eV (17%), r²SCAN 0.39 eV (18%). At the Si and Ge of a channel, its barriers counted from H₂ in the gas were on average 0.33 eV too low (21%), and its energies to free an H atom 0.48 eV too high (18%). Some of the measured barriers count from H₂ dissolved in the oxide, which could move that first error by 0.1 eV (6%) either way. Those are all in Si, SiGe, SiC or SiO₂, and no other material's, passivant's or step's energy was checked. r²SCAN's anharmonic X–H stretches were on average 2.6% from 12 measured ones, some of them on free surfaces. That failed our check, as it did no better between like cases than predicting no change. Against 10 measured levels of dangling bonds at Si and SiC under SiO₂, HSE06 was 0.58 eV off on average (28% of the gap). That failed our check, as it did no better between like cases than predicting no change. On Si its +1/0 levels were on average 0.31 eV too low (28%), and its 0/−1 levels 0.13 eV too high (12%). On SiC those of a C adatom over a second-layer C, which may not be the measured centre, were 2.01 eV too high (62%). Against 46 measured levels of main-group defects in bulk crystals, placed in the middle of such stacks' channels, HSE06 gave a value for 43, and was 0.13 eV off on average (7% of the gap). That missed our marks, but beat predicting no change between like cases. Against 24 measured levels of transition metals placed likewise, HSE06 was 0.18 eV off on average (13% of the gap). That passed our check. Against 9 measured levels in insulators, which are less surely assigned, HSE06 gave a value for 7, and was 0.54 eV off on average (8% of the insulator's calculated gap), mostly too low. That missed our marks, but beat predicting no change between like cases. Against 36 measured valence offsets at insulators, HSE06 was 0.73 eV off on average (36% of their size), mostly too low. That missed our marks, but beat predicting no change between like cases. HSE06's isotropic hyperfine couplings were a median of 22% from 9 measured ones. That missed our marks, but beat predicting no change between like cases. For amorphous Al₂O₃ on amorphous InGaZnO₄, the HSE06 barrier for holes from amorphous InGaZnO₄ into amorphous Al₂O₃, as a mean over its interfaces, is 1.21 eV (127%) under one laboratory's measurement, and has the opposite sign, so which side's band edge is the higher is probably wrong here."}], "members": [{"member": "25%: a vacancy of O, with amorphous InGa₃Zn₂O₈", "note": "At mid-gap HSE06 has the charge +2 when bare, and +4 with the passivant. In HSE06's charge +4 the passivant has left the vacancy's neighbours, and bonds only to O237 and O112. That charge's energies and levels are those of the open vacancy with the passivant beside it. In HSE06's charge +3 the passivant has left the vacancy's neighbours, and bonds only to O237 and O112. That charge's energies and levels are those of the open vacancy with the passivant beside it. In HSE06's charge +2 the passivant has left the vacancy's neighbours, and bonds only to O237 and O112. That charge's energies and levels are those of the open vacancy with the passivant beside it. With the passivant: In r²SCAN charge +4 lies 0.69 eV lower, by its relaxation alone, once the defect has moved to a site nearby, which isn't counted here. With the passivant: In HSE06 these atoms have left their sites in the clean stack, by up to 1.9 Å: in charge +4 and +3, Zn44 and Zn53. The energies and levels of such a charge include that rearrangement. With the passivant: In charge +2 the atoms ended in different forms in HSE06 and r²SCAN, so part of their difference is one of structure. With the passivant: In HSE06's charge +4 and +3 the stack has rebonded well beyond the defect, and an atom over 5 Å away has moved by over 1 Å. Its energy and levels include that rearrangement. With the passivant: In HSE06 the far atoms' potential fits the model of charge +4 and +3 poorly, so its correction is less sure.", "HSE06": 7.22, "HISS": 7.39, "r²SCAN": 6.59}, {"member": "50%: a vacancy of O, with amorphous InGaZnO₄", "note": "At mid-gap HSE06 has the charge +2 when bare, and +4 with the passivant. In HSE06's charge +4 the passivant has left the vacancy's neighbours, and bonds only to O258 and O227. That charge's energies and levels are those of the open vacancy with the passivant beside it. Bare: In HSE06's charge +2 every held start rebonded, so that the defect left the site at which it was made, or spread into the glass. A level to a charge that stayed includes that rearrangement, which needn't be undone when the carrier returns. With the passivant: In HSE06 these atoms have left their sites in the clean stack, by up to 1.5 Å: in charge +2, In30. The energies and levels of such a charge include that rearrangement. With the passivant: In charge +2 the atoms ended in different forms in HSE06 and r²SCAN, so part of their difference is one of structure.", "HSE06": 7.39, "HISS": 7.71, "r²SCAN": 6.71}, {"member": "75%: a vacancy of O, with amorphous In₃GaZn₂O₈", "note": "At mid-gap HSE06 has the charge +2 when bare, and +4 with the passivant. In HSE06's charge +4 the passivant has left the vacancy's neighbours, and bonds only to O238 and O242. The vacancy has itself moved or spread, so that charge's energies and levels include a rearrangement, which the bare defect's may lack. In HSE06's charge +2 the passivant has left the vacancy's neighbours, and bonds only to O238 and O242. That charge's energies and levels are those of the open vacancy with the passivant beside it. Bare: In HSE06's charge +2 every held start rebonded, so that the defect left the site at which it was made, or spread into the glass. A level to a charge that stayed includes that rearrangement, which needn't be undone when the carrier returns. With the passivant: In HSE06's charge +4 every held start rebonded, so that the defect left the site at which it was made, or spread into the glass. A level to a charge that stayed includes that rearrangement, which needn't be undone when the carrier returns.", "HSE06": 6.72, "HISS": 6.71, "r²SCAN": 6.27}], "agreement": {"margin": 0.05, "all methods": {"on_each_member's_sign": {"agree": 3, "disagree": 0}, "on_each_pair's_order": {"agree": 3, "disagree": 0}}, "HISS against HSE06": {"on_each_member's_sign": {"agree": 3, "disagree": 0}, "on_each_pair's_order": {"agree": 3, "disagree": 0}, "mean_difference": 0.16, "mean_absolute_difference_as_percent_of_the_mean_size": 2.3, "mean_absolute_difference_in_changes_between_members_as_percent_of_their_mean_size": 49.3}, "r²SCAN against HSE06": {"on_each_member's_sign": {"agree": 3, "disagree": 0}, "on_each_pair's_order": {"agree": 3, "disagree": 0}, "mean_difference": -0.587, "mean_absolute_difference_as_percent_of_the_mean_size": 8.3, "mean_absolute_difference_in_changes_between_members_as_percent_of_their_mean_size": 34.3}}}, {"quantity": "the energy that passivation takes up, in eV, with atoms exchanged with their elements and the Fermi level at mid-gap in the material that each member names", "methods_and_checks": [{"for": ["25%: a vacancy of O, with amorphous InGa₃Zn₂O₈", "75%: a vacancy of O, with amorphous In₃GaZn₂O₈"], "about": "Plane-wave PAW DFT, with waves that fade out about a cutoff of 510 eV and end at 561, the one k-point (¼, ¼, ¼) and 0.01 eV of Gaussian smearing. The meta-GGA r²SCAN and the screened hybrid HSE06 each relaxed all the atoms, at a fixed lattice. The learned potential PET-MAD proposed the forms. Each defect is in its lowest held charge, and a group such as OH is whole unless a note says otherwise. A layer's band edges are calculated apart, in the same functional on a k-mesh, and lined up by the potential at its inner atoms. They are the bulk material's, and lack a thin layer's confinement, though a monolayer's are those of the lone sheet. A crystal's have r²SCAN's shift from spin–orbit coupling, which nothing else has, and a glass's lie in the tails of its bands. Against 10 measured activation energies of H₂'s reaction with dangling bonds and of the H's loss, with zero-point terms, HSE06 was 0.35 eV off on average (16% of their size). That missed our marks, but beat predicting no change between like cases. The others' mean misses were: HISS 0.36 eV (17%), r²SCAN 0.39 eV (18%). At the Si and Ge of a channel, its barriers counted from H₂ in the gas were on average 0.33 eV too low (21%), and its energies to free an H atom 0.48 eV too high (18%). Some of the measured barriers count from H₂ dissolved in the oxide, which could move that first error by 0.1 eV (6%) either way. Those are all in Si, SiGe, SiC or SiO₂, and no other material's, passivant's or step's energy was checked. r²SCAN's anharmonic X–H stretches were on average 2.6% from 12 measured ones, some of them on free surfaces. That failed our check, as it did no better between like cases than predicting no change. Against 10 measured levels of dangling bonds at Si and SiC under SiO₂, HSE06 was 0.58 eV off on average (28% of the gap). That failed our check, as it did no better between like cases than predicting no change. On Si its +1/0 levels were on average 0.31 eV too low (28%), and its 0/−1 levels 0.13 eV too high (12%). On SiC those of a C adatom over a second-layer C, which may not be the measured centre, were 2.01 eV too high (62%). Against 46 measured levels of main-group defects in bulk crystals, placed in the middle of such stacks' channels, HSE06 gave a value for 43, and was 0.13 eV off on average (7% of the gap). That missed our marks, but beat predicting no change between like cases. Against 24 measured levels of transition metals placed likewise, HSE06 was 0.18 eV off on average (13% of the gap). That passed our check. Against 9 measured levels in insulators, which are less surely assigned, HSE06 gave a value for 7, and was 0.54 eV off on average (8% of the insulator's calculated gap), mostly too low. That missed our marks, but beat predicting no change between like cases. Against 36 measured valence offsets at insulators, HSE06 was 0.73 eV off on average (36% of their size), mostly too low. That missed our marks, but beat predicting no change between like cases. HSE06's isotropic hyperfine couplings were a median of 22% from 9 measured ones. That missed our marks, but beat predicting no change between like cases."}, {"for": ["50%: a vacancy of O, with amorphous InGaZnO₄"], "about": "Plane-wave PAW DFT, with waves that fade out about a cutoff of 510 eV and end at 561, the one k-point (¼, ¼, ¼) and 0.01 eV of Gaussian smearing. The meta-GGA r²SCAN and the screened hybrid HSE06 each relaxed all the atoms, at a fixed lattice. The learned potential PET-MAD proposed the forms. Each defect is in its lowest held charge, and a group such as OH is whole unless a note says otherwise. A layer's band edges are calculated apart, in the same functional on a k-mesh, and lined up by the potential at its inner atoms. They are the bulk material's, and lack a thin layer's confinement, though a monolayer's are those of the lone sheet. A crystal's have r²SCAN's shift from spin–orbit coupling, which nothing else has, and a glass's lie in the tails of its bands. Against 10 measured activation energies of H₂'s reaction with dangling bonds and of the H's loss, with zero-point terms, HSE06 was 0.35 eV off on average (16% of their size). That missed our marks, but beat predicting no change between like cases. The others' mean misses were: HISS 0.36 eV (17%), r²SCAN 0.39 eV (18%). At the Si and Ge of a channel, its barriers counted from H₂ in the gas were on average 0.33 eV too low (21%), and its energies to free an H atom 0.48 eV too high (18%). Some of the measured barriers count from H₂ dissolved in the oxide, which could move that first error by 0.1 eV (6%) either way. Those are all in Si, SiGe, SiC or SiO₂, and no other material's, passivant's or step's energy was checked. r²SCAN's anharmonic X–H stretches were on average 2.6% from 12 measured ones, some of them on free surfaces. That failed our check, as it did no better between like cases than predicting no change. Against 10 measured levels of dangling bonds at Si and SiC under SiO₂, HSE06 was 0.58 eV off on average (28% of the gap). That failed our check, as it did no better between like cases than predicting no change. On Si its +1/0 levels were on average 0.31 eV too low (28%), and its 0/−1 levels 0.13 eV too high (12%). On SiC those of a C adatom over a second-layer C, which may not be the measured centre, were 2.01 eV too high (62%). Against 46 measured levels of main-group defects in bulk crystals, placed in the middle of such stacks' channels, HSE06 gave a value for 43, and was 0.13 eV off on average (7% of the gap). That missed our marks, but beat predicting no change between like cases. Against 24 measured levels of transition metals placed likewise, HSE06 was 0.18 eV off on average (13% of the gap). That passed our check. Against 9 measured levels in insulators, which are less surely assigned, HSE06 gave a value for 7, and was 0.54 eV off on average (8% of the insulator's calculated gap), mostly too low. That missed our marks, but beat predicting no change between like cases. Against 36 measured valence offsets at insulators, HSE06 was 0.73 eV off on average (36% of their size), mostly too low. That missed our marks, but beat predicting no change between like cases. HSE06's isotropic hyperfine couplings were a median of 22% from 9 measured ones. That missed our marks, but beat predicting no change between like cases. For amorphous Al₂O₃ on amorphous InGaZnO₄, the HSE06 barrier for holes from amorphous InGaZnO₄ into amorphous Al₂O₃, as a mean over its interfaces, is 1.21 eV (127%) under one laboratory's measurement, and has the opposite sign, so which side's band edge is the higher is probably wrong here."}], "members": [{"member": "25%: a vacancy of O, with amorphous InGa₃Zn₂O₈", "note": "At mid-gap HSE06 has the charge +2 when bare, and +4 with the passivant. In HSE06's charge +4 the passivant has left the vacancy's neighbours, and bonds only to O237 and O112. That charge's energies and levels are those of the open vacancy with the passivant beside it. In HSE06's charge +3 the passivant has left the vacancy's neighbours, and bonds only to O237 and O112. That charge's energies and levels are those of the open vacancy with the passivant beside it. In HSE06's charge +2 the passivant has left the vacancy's neighbours, and bonds only to O237 and O112. That charge's energies and levels are those of the open vacancy with the passivant beside it. With the passivant: In r²SCAN charge +4 lies 0.69 eV lower, by its relaxation alone, once the defect has moved to a site nearby, which isn't counted here. With the passivant: In HSE06 these atoms have left their sites in the clean stack, by up to 1.9 Å: in charge +4 and +3, Zn44 and Zn53. The energies and levels of such a charge include that rearrangement. With the passivant: In charge +2 the atoms ended in different forms in HSE06 and r²SCAN, so part of their difference is one of structure. With the passivant: In HSE06's charge +4 and +3 the stack has rebonded well beyond the defect, and an atom over 5 Å away has moved by over 1 Å. Its energy and levels include that rearrangement. With the passivant: In HSE06 the far atoms' potential fits the model of charge +4 and +3 poorly, so its correction is less sure.", "HSE06": -2.69, "HISS": -2.87, "r²SCAN": -1.92}, {"member": "50%: a vacancy of O, with amorphous InGaZnO₄", "note": "At mid-gap HSE06 has the charge +2 when bare, and +4 with the passivant. In HSE06's charge +4 the passivant has left the vacancy's neighbours, and bonds only to O258 and O227. That charge's energies and levels are those of the open vacancy with the passivant beside it. Bare: In HSE06's charge +2 every held start rebonded, so that the defect left the site at which it was made, or spread into the glass. A level to a charge that stayed includes that rearrangement, which needn't be undone when the carrier returns. With the passivant: In HSE06 these atoms have left their sites in the clean stack, by up to 1.5 Å: in charge +2, In30. The energies and levels of such a charge include that rearrangement. With the passivant: In charge +2 the atoms ended in different forms in HSE06 and r²SCAN, so part of their difference is one of structure."}, {"member": "75%: a vacancy of O, with amorphous In₃GaZn₂O₈", "note": "At mid-gap HSE06 has the charge +2 when bare, and +4 with the passivant. In HSE06's charge +4 the passivant has left the vacancy's neighbours, and bonds only to O238 and O242. The vacancy has itself moved or spread, so that charge's energies and levels include a rearrangement, which the bare defect's may lack. In HSE06's charge +2 the passivant has left the vacancy's neighbours, and bonds only to O238 and O242. That charge's energies and levels are those of the open vacancy with the passivant beside it. Bare: In HSE06's charge +2 every held start rebonded, so that the defect left the site at which it was made, or spread into the glass. A level to a charge that stayed includes that rearrangement, which needn't be undone when the carrier returns. With the passivant: In HSE06's charge +4 every held start rebonded, so that the defect left the site at which it was made, or spread into the glass. A level to a charge that stayed includes that rearrangement, which needn't be undone when the carrier returns.", "HSE06": -2.19, "HISS": -2.19, "r²SCAN": -1.6}]}, {"quantity": "the level +4/+2 with the passivant, in eV over the valence edge of the material that each member names", "methods_and_checks": [{"for": ["25%: a vacancy of O, with amorphous InGa₃Zn₂O₈", "75%: a vacancy of O, with amorphous In₃GaZn₂O₈"], "about": "Plane-wave PAW DFT, with waves that fade out about a cutoff of 510 eV and end at 561, the one k-point (¼, ¼, ¼) and 0.01 eV of Gaussian smearing. The meta-GGA r²SCAN and the screened hybrid HSE06 each relaxed all the atoms, at a fixed lattice. The learned potential PET-MAD proposed the forms. Each defect is in its lowest held charge, and a group such as OH is whole unless a note says otherwise. A layer's band edges are calculated apart, in the same functional on a k-mesh, and lined up by the potential at its inner atoms. They are the bulk material's, and lack a thin layer's confinement, though a monolayer's are those of the lone sheet. A crystal's have r²SCAN's shift from spin–orbit coupling, which nothing else has, and a glass's lie in the tails of its bands. Against 10 measured activation energies of H₂'s reaction with dangling bonds and of the H's loss, with zero-point terms, HSE06 was 0.35 eV off on average (16% of their size). That missed our marks, but beat predicting no change between like cases. The others' mean misses were: HISS 0.36 eV (17%), r²SCAN 0.39 eV (18%). At the Si and Ge of a channel, its barriers counted from H₂ in the gas were on average 0.33 eV too low (21%), and its energies to free an H atom 0.48 eV too high (18%). Some of the measured barriers count from H₂ dissolved in the oxide, which could move that first error by 0.1 eV (6%) either way. Those are all in Si, SiGe, SiC or SiO₂, and no other material's, passivant's or step's energy was checked. r²SCAN's anharmonic X–H stretches were on average 2.6% from 12 measured ones, some of them on free surfaces. That failed our check, as it did no better between like cases than predicting no change. Against 10 measured levels of dangling bonds at Si and SiC under SiO₂, HSE06 was 0.58 eV off on average (28% of the gap). That failed our check, as it did no better between like cases than predicting no change. On Si its +1/0 levels were on average 0.31 eV too low (28%), and its 0/−1 levels 0.13 eV too high (12%). On SiC those of a C adatom over a second-layer C, which may not be the measured centre, were 2.01 eV too high (62%). Against 46 measured levels of main-group defects in bulk crystals, placed in the middle of such stacks' channels, HSE06 gave a value for 43, and was 0.13 eV off on average (7% of the gap). That missed our marks, but beat predicting no change between like cases. Against 24 measured levels of transition metals placed likewise, HSE06 was 0.18 eV off on average (13% of the gap). That passed our check. Against 9 measured levels in insulators, which are less surely assigned, HSE06 gave a value for 7, and was 0.54 eV off on average (8% of the insulator's calculated gap), mostly too low. That missed our marks, but beat predicting no change between like cases. Against 36 measured valence offsets at insulators, HSE06 was 0.73 eV off on average (36% of their size), mostly too low. That missed our marks, but beat predicting no change between like cases. HSE06's isotropic hyperfine couplings were a median of 22% from 9 measured ones. That missed our marks, but beat predicting no change between like cases."}, {"for": ["50%: a vacancy of O, with amorphous InGaZnO₄"], "about": "Plane-wave PAW DFT, with waves that fade out about a cutoff of 510 eV and end at 561, the one k-point (¼, ¼, ¼) and 0.01 eV of Gaussian smearing. The meta-GGA r²SCAN and the screened hybrid HSE06 each relaxed all the atoms, at a fixed lattice. The learned potential PET-MAD proposed the forms. Each defect is in its lowest held charge, and a group such as OH is whole unless a note says otherwise. A layer's band edges are calculated apart, in the same functional on a k-mesh, and lined up by the potential at its inner atoms. They are the bulk material's, and lack a thin layer's confinement, though a monolayer's are those of the lone sheet. A crystal's have r²SCAN's shift from spin–orbit coupling, which nothing else has, and a glass's lie in the tails of its bands. Against 10 measured activation energies of H₂'s reaction with dangling bonds and of the H's loss, with zero-point terms, HSE06 was 0.35 eV off on average (16% of their size). That missed our marks, but beat predicting no change between like cases. The others' mean misses were: HISS 0.36 eV (17%), r²SCAN 0.39 eV (18%). At the Si and Ge of a channel, its barriers counted from H₂ in the gas were on average 0.33 eV too low (21%), and its energies to free an H atom 0.48 eV too high (18%). Some of the measured barriers count from H₂ dissolved in the oxide, which could move that first error by 0.1 eV (6%) either way. Those are all in Si, SiGe, SiC or SiO₂, and no other material's, passivant's or step's energy was checked. r²SCAN's anharmonic X–H stretches were on average 2.6% from 12 measured ones, some of them on free surfaces. That failed our check, as it did no better between like cases than predicting no change. Against 10 measured levels of dangling bonds at Si and SiC under SiO₂, HSE06 was 0.58 eV off on average (28% of the gap). That failed our check, as it did no better between like cases than predicting no change. On Si its +1/0 levels were on average 0.31 eV too low (28%), and its 0/−1 levels 0.13 eV too high (12%). On SiC those of a C adatom over a second-layer C, which may not be the measured centre, were 2.01 eV too high (62%). Against 46 measured levels of main-group defects in bulk crystals, placed in the middle of such stacks' channels, HSE06 gave a value for 43, and was 0.13 eV off on average (7% of the gap). That missed our marks, but beat predicting no change between like cases. Against 24 measured levels of transition metals placed likewise, HSE06 was 0.18 eV off on average (13% of the gap). That passed our check. Against 9 measured levels in insulators, which are less surely assigned, HSE06 gave a value for 7, and was 0.54 eV off on average (8% of the insulator's calculated gap), mostly too low. That missed our marks, but beat predicting no change between like cases. Against 36 measured valence offsets at insulators, HSE06 was 0.73 eV off on average (36% of their size), mostly too low. That missed our marks, but beat predicting no change between like cases. HSE06's isotropic hyperfine couplings were a median of 22% from 9 measured ones. That missed our marks, but beat predicting no change between like cases. For amorphous Al₂O₃ on amorphous InGaZnO₄, the HSE06 barrier for holes from amorphous InGaZnO₄ into amorphous Al₂O₃, as a mean over its interfaces, is 1.21 eV (127%) under one laboratory's measurement, and has the opposite sign, so which side's band edge is the higher is probably wrong here."}], "members": [{"member": "25%: a vacancy of O, with amorphous InGa₃Zn₂O₈", "note": "In HSE06's charge +4 the passivant has left the vacancy's neighbours, and bonds only to O237 and O112. That charge's energies and levels are those of the open vacancy with the passivant beside it. In HSE06's charge +3 the passivant has left the vacancy's neighbours, and bonds only to O237 and O112. That charge's energies and levels are those of the open vacancy with the passivant beside it. In HSE06's charge +2 the passivant has left the vacancy's neighbours, and bonds only to O237 and O112. That charge's energies and levels are those of the open vacancy with the passivant beside it. With the passivant: In r²SCAN charge +4 lies 0.69 eV lower, by its relaxation alone, once the defect has moved to a site nearby, which isn't counted here. With the passivant: In HSE06 these atoms have left their sites in the clean stack, by up to 1.9 Å: in charge +4 and +3, Zn44 and Zn53. The energies and levels of such a charge include that rearrangement. With the passivant: In charge +2 the atoms ended in different forms in HSE06 and r²SCAN, so part of their difference is one of structure. With the passivant: In HSE06's charge +4 and +3 the stack has rebonded well beyond the defect, and an atom over 5 Å away has moved by over 1 Å. Its energy and levels include that rearrangement. With the passivant: In HSE06 the far atoms' potential fits the model of charge +4 and +3 poorly, so its correction is less sure.", "HSE06": 2.38, "HISS": 2.98, "TASK": 1.78, "r²SCAN": 1.42}, {"member": "50%: a vacancy of O, with amorphous InGaZnO₄", "note": "In HSE06's charge +4 the passivant has left the vacancy's neighbours, and bonds only to O258 and O227. That charge's energies and levels are those of the open vacancy with the passivant beside it. Bare: In HSE06's charge +2 every held start rebonded, so that the defect left the site at which it was made, or spread into the glass. A level to a charge that stayed includes that rearrangement, which needn't be undone when the carrier returns. With the passivant: In HSE06 these atoms have left their sites in the clean stack, by up to 1.5 Å: in charge +2, In30. The energies and levels of such a charge include that rearrangement. With the passivant: In charge +2 the atoms ended in different forms in HSE06 and r²SCAN, so part of their difference is one of structure.", "HSE06": 2.45, "HISS": 2.88, "TASK": 1.78, "r²SCAN": 1.65}, {"member": "75%: a vacancy of O, with amorphous In₃GaZn₂O₈", "note": "In HSE06's charge +4 the passivant has left the vacancy's neighbours, and bonds only to O238 and O242. The vacancy has itself moved or spread, so that charge's energies and levels include a rearrangement, which the bare defect's may lack. In HSE06's charge +2 the passivant has left the vacancy's neighbours, and bonds only to O238 and O242. That charge's energies and levels are those of the open vacancy with the passivant beside it. Bare: In HSE06's charge +2 every held start rebonded, so that the defect left the site at which it was made, or spread into the glass. A level to a charge that stayed includes that rearrangement, which needn't be undone when the carrier returns. With the passivant: In HSE06's charge +4 every held start rebonded, so that the defect left the site at which it was made, or spread into the glass. A level to a charge that stayed includes that rearrangement, which needn't be undone when the carrier returns.", "HSE06": 2.08, "HISS": 2.61, "TASK": 1.61, "r²SCAN": 1.29}], "agreement": {"margin": 0.05, "HISS against HSE06": {"on_each_member's_sign": {"agree": 3, "disagree": 0}, "on_each_pair's_order": {"agree": 2, "disagree": 1}, "mean_difference": 0.52, "mean_absolute_difference_as_percent_of_the_mean_size": 22.6, "mean_absolute_difference_in_changes_between_members_as_percent_of_their_mean_size": 45.9}, "TASK against HSE06": {"on_each_member's_sign": {"agree": 3, "disagree": 0}, "on_each_pair's_order": {"agree": 2, "disagree": 0, "too_close_to_tell": 1}, "mean_difference": -0.58, "mean_absolute_difference_as_percent_of_the_mean_size": 25.2, "mean_absolute_difference_in_changes_between_members_as_percent_of_their_mean_size": 54.1}, "r²SCAN against HSE06": {"on_each_member's_sign": {"agree": 3, "disagree": 0}, "on_each_pair's_order": {"agree": 3, "disagree": 0}, "mean_difference": -0.85, "mean_absolute_difference_as_percent_of_the_mean_size": 36.9, "mean_absolute_difference_in_changes_between_members_as_percent_of_their_mean_size": 45.9}}}]}